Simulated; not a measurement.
{"formula": "CrCoP", "space_group": "Pnma", "property": "band gap", "method": {"name": "HSE06, without phonons or spin–orbit coupling", "program": "dft", "known_error": "In our tests HSE06 closed several narrow gaps, of up to 0.3 eV, and an optical one of 0.75 eV. A zero can also be false where the real crystal has a lower symmetry."}, "notes": ["The run keeps the crystal's symmetry, so it could miss a gap that needs orbitals or charges to order.", "The remaining notes are on the crystal's structure and ground state.", "r²SCAN can give a metal moments that are too large, or that the real one lacks, and can choose the wrong order.", "r²SCAN's large moments on Cr made several metals' volumes over 5% too large in our tests."], "caution": "Some of these results are doubtful; see the notes after them.", "structure": {"cell": {"a": 5.872, "b": 3.519, "c": 6.667}, "sites": [["Cr", "4c", 0.0258, 0.25, 0.1698], ["Co", "4c", 0.1441, 0.25, 0.5659], ["P", "4c", 0.2714, 0.25, 0.8757]], "relaxed_in": "r²SCAN", "starting_structure": "a calculated one from the Materials Project"}, "values": {"band_gap_eV": 0.0}, "ground_state": {"method": "r²SCAN", "program": "dft", "energy_above_hull_meV_per_atom": 0, "band_gap_eV": 0.0, "magnetic_order": "ferrimagnetic", "kind_of_order_is_decided_in_this_method": false}, "notes_on_the_results": {"notes": ["Neither spin has a gap at the Fermi level in HSE06.", "The moments change markedly in HSE06: one on Co is 0.97 μB, against 0.03 μB in r²SCAN.", "The remaining notes are on the crystal's structure and ground state.", "The magnetic order is undecided, since the lowest states are too close to rank with confidence.", "In its magnetic order, a distortion strains the crystal by up to 0.4% and shifts atoms by up to 0.06 Å, which is averaged out in the structure that is given."]}, "run_times": {"this_property": ["HSE06 single point with band energies (12 atoms, 96 k-points, bands at 10 k-points, spin-polarised): 6.9 min on 16 vCPUs (AMD EPYC).", "HSE06 single point (12 atoms, 96 k-points, spin-polarised): 8.9 min on 16 vCPUs (Intel Xeon).", "Together these used 4.2 vCPU-hours."]}}